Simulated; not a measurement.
{"formula": "FeSc2SnO6", "space_group": "P1", "property": "lattice thermal conductivity", "of": {"temperature_K": 600}, "method": {"name": "the phonons' Boltzmann equation with three-phonon, four-phonon and isotope scattering but none by spins, and wave-like tunnelling between branches, on forces from r²SCAN+U", "program": "The DFT code, phono3py 4.13 and FourPhonon 1.3, with our own scripts for the force constants", "known_error": "In our test of r²SCAN near 300 K on 44 crystals that are bonded in three dimensions, it lay typically 13% above single crystals' measured values and 50% above polycrystals', and one in ten was off by a factor of 2. None of those was a metal or a magnet, or held hydrogen."}, "notes": ["The crystal is taken as perfectly ordered, and any mixing of its elements on one kind of site, as in a solid solution, would usually lower the conductivity, and greatly if their masses differ widely.", "The conductivity is a mean over directions, for the perfect lattice as it is at 0 K, whether or not that survives to this temperature.", "The force constants were fitted to the forces in 142 randomly displaced supercells, with Born charges found by perturbation theory with PBEsol+U, on the crystal as relaxed in that, with a U of 3.5 eV on Fe.", "The forces are those of the antiferromagnetic state that was calculated, at 0 K. Heat that the spins carry is left out, and so is their scattering of phonons. That scattering would lower the lattice's part, above all where the spins are disordered. In our test at 300 K, MnF₂, MnO and MnTe, and NiO and Fe₂O₃ with a U, came out at 0.7 to 1.4 times their measured conductivities, but Cr₂O₃ at 3.4 times.", "The strongest bonds set the cubic forces' share, which says little of a loosely held atom.", "The carriers' medians are weighted by the heat that each mode carries, and that of the free path needn't be the product of the other two. These medians follow whichever modes still carry the heat, so more scattering can raise them.", "Branches are counted from the lowest at each wavevector.", "The phonons' mesh has 1,089 wavevectors, and a listed mode's share of the heat is that of all its equivalent wavevectors together. The modes nearest Γ also stand for the longer waves that the mesh misses, so their shares, and those of the lowest frequencies, depend on the mesh.", "Tunnelling between branches is in the conductivity, and is left out of the shares of the heat and of the medians.", "An element's sites are numbered in the order in which the structure lists them.", "The heat capacity and the diffusivity too are the vibrations' alone.", "Wavevectors q are in the reciprocal axes of the conventional cell.", "The values leave out spin–orbit coupling.", "The remaining notes are on the crystal's structure and ground state.", "In our tests on oxides, the gap in r²SCAN with a U missed measured ones by 0.5 eV on average, and was about as often too wide as too narrow.", "r²SCAN+U can choose the wrong magnetic order, or give one to a crystal that really has none."], "caution": "Some of these results are doubtful; see the notes after them.", "values": {"conductivity_W_per_m_K": 4.2, "conductivity_by_axis_W_per_m_K": {"a": 4.4, "b": 4.3, "c": 4.1}, "principal_conductivities_W_per_m_K": [4.1, 4.1, 4.4], "isotopically_pure_conductivity_W_per_m_K": 4.2, "conductivity_in_100_nm_grains_W_per_m_K": 3.2, "conductivity_by_axis_within_one_100_nm_grain_W_per_m_K": {"a": 3.4, "b": 3.3, "c": 3.2}, "frequency_below_which_heat_is_carried_in_100_nm_grains_cm-1": {"50%": 86, "90%": 230}, "percent_of_heat_by_the_lowest_three_branches_in_100_nm_grains": 80, "lattice_thermal_diffusivity_mm2_per_s": 1.3, "isochoric_heat_capacity_MJ_per_m3_K": 3.3, "heat_carriers": {"median_free_path_nm": 22, "median_speed_km_per_s": 3.4, "median_lifetime_ps": 5.2, "percent_of_heat_capacity_that_carries_half_the_heat": 0.58}, "frequency_below_which_heat_is_carried_cm-1": {"50%": 70, "90%": 197}, "percent_of_heat_by_frequency_cm-1": {"0 to 50": 24, "50 to 100": 48, "100 to 150": 14, "150 to 200": 4, "200 to 250": 4, "250 to 300": 2, "over 300": 4}, "percent_of_heat_by_branch": {"1": 24, "2": 34, "3": 27, "4": 1, "5": 1, "6": 2, "7 to 30": 11}, "modes_that_carry_the_most_heat": [{"branch": 3, "at": "q = (0, 0, 1/9)", "equivalent_wavevectors": 2, "frequency_cm-1": 53, "speed_km_per_s": 6.6, "lifetime_ps": 24, "percent_of_heat": 3.6}, {"branch": 3, "at": "q = (1/11, 0, 0)", "equivalent_wavevectors": 2, "frequency_cm-1": 53, "speed_km_per_s": 7.5, "lifetime_ps": 17, "percent_of_heat": 3.0}, {"branch": 3, "at": "q = (1/11, −1/11, 0)", "equivalent_wavevectors": 2, "frequency_cm-1": 52, "speed_km_per_s": 7.3, "lifetime_ps": 17, "percent_of_heat": 2.9}, {"branch": 3, "at": "q = (0, 1/11, −1/9)", "equivalent_wavevectors": 2, "frequency_cm-1": 54, "speed_km_per_s": 7.1, "lifetime_ps": 14, "percent_of_heat": 2.4}, {"branch": 2, "at": "q = (0, 1/11, 0)", "equivalent_wavevectors": 2, "frequency_cm-1": 31, "speed_km_per_s": 3.8, "lifetime_ps": 43, "percent_of_heat": 1.9}, {"branch": 1, "at": "q = (0, 1/11, 0)", "equivalent_wavevectors": 2, "frequency_cm-1": 27, "speed_km_per_s": 3.9, "lifetime_ps": 38, "percent_of_heat": 1.8}, {"branch": 2, "at": "q = (1/11, −1/11, 1/9)", "equivalent_wavevectors": 2, "frequency_cm-1": 31, "speed_km_per_s": 3.6, "lifetime_ps": 40, "percent_of_heat": 1.6}, {"branch": 2, "at": "q = (1/11, 0, −1/9)", "equivalent_wavevectors": 2, "frequency_cm-1": 31, "speed_km_per_s": 3.6, "lifetime_ps": 33, "percent_of_heat": 1.3}], "heat_capacity_weighted_anharmonic_linewidth_percent_of_frequency": 3.9, "cubic_forces_at_classical_thermal_displacements_percent_of_harmonic": 23, "four_phonon_percent_of_heat_carrying_phonons_scattering": 9, "tunnelling_percent_of_conductivity": 14}, "structure": {"cell": {"a": 5.304, "b": 5.328, "c": 5.647, "alpha": 117.23, "beta": 90.97, "gamma": 119.58}, "sites": [["Fe", "1a", 0, 0, 0], ["Sc", "1a", 0.2157, 0.4295, 0.6376], ["Sc", "1a", 0.7182, 0.4359, 0.1409], ["Sn", "1a", 0.5092, 0.0151, 0.5178], ["O", "1a", 0.1214, 0.5377, 0.3304], ["O", "1a", 0.322, 0.2213, 0.817], ["O", "1a", 0.4091, 0.2099, 0.3197], ["O", "1a", 0.6083, 0.9163, 0.8233], ["O", "1a", 0.8006, 0.9155, 0.331], ["O", "1a", 0.9067, 0.5001, 0.8161]], "relaxed_in": "r²SCAN+U (U = 2.5 eV on Fe)", "starting_structure": "a calculated one from the Alexandria database"}, "ground_state": {"method": "r²SCAN+U", "program": "dft", "energy_above_hull_meV_per_atom": 44, "magnetic_order": "antiferromagnetic"}, "notes_on_the_results": {"notes": ["Those differ slightly, which adds to the error of any difference between the runs, and can by itself fail a check.", "The direction of the lowest principal value lies 15° from the normal to a and c.", "The conductivity would be 8% higher without four-phonon scattering, and unchanged in the relaxation-time approximation.", "Our own correction for the longest sound waves, which phono3py's mesh samples poorly, gives 12% of the conductivity.", "The grains' walls are taken to scatter every phonon. The conductivity in grains includes 0.59 W/(m K) of tunnelling, which was calculated again with the walls' scattering added to the modes' widths. The values by axis within one grain include tunnelling.", "Tunnelling isn't calculated again for the mean values without four-phonon scattering and with one isotope of each element, but is held at 0.59 W/(m K).", "By the fitted force constants, the lowest optical mode at Γ is 154 cm⁻¹, with 53% of its kinetic energy on Fe, 22% on Sc (14% on Sc1) and 22% on Sn; and the lowest mode of the waves that double the cell, at q = (0, 0, 1/2), is 96 cm⁻¹, with 55% of its kinetic energy on Sn, 22% on Sc (13% on Sc1) and 22% on O. A mode can be low because its atoms are heavy, so these shares needn't show which atom is held most loosely.", "A separate calculation of its harmonic spectrum, by frozen waves, found no imaginary mode at its own wavevectors.", "The remaining notes are on the crystal's structure and ground state.", "The lowest calculated mixture of competing phases rests on the fitted energy of Fe, with which that metal's compounds are usually off by 0.1 eV for each of its atoms, and seldom by over 0.3. Alloys and other metal-rich compounds of Fe are left out in r²SCAN+U, and one of them might lower the mixture."]}, "run_times": {"this_property": ["Drawing of randomly displaced supercells: 4 s on 4 vCPUs (Intel Xeon).", "r²SCAN+U single point, 144 runs (spin-polarised): from 31 s (60 atoms, 6 k-points) to 4.9 min (100 atoms, 4 k-points) on 16 vCPUs, summing to 4.2 h.", "r²SCAN+U single point, 2 runs (spin-polarised): 15 min (80 atoms, 6 k-points) and 31 min (60 atoms, 2×2×2 k-mesh) on 16 vCPUs (AMD EPYC).", "PBEsol+U single point, 2 runs (20 atoms, 60 k-points, spin-polarised): 14 to 26 s each on 16 vCPUs (AMD EPYC).", "PBEsol+U single point, 2 runs (20 atoms, 24 k-points, spin-polarised, light settings): 13 to 15 s each on 4 vCPUs (AMD EPYC).", "PBEsol+U search for the lowest filling of the orbitals, 2 runs (20 atoms, 12 k-points, spin-polarised, light settings): 11 to 39 s each on 4 vCPUs (AMD EPYC).", "PBEsol+U relaxation, 2 runs (20 atoms, spin-polarised): 30 s (168 k-points, 2 steps) and 44 s (60 k-points, 8 steps) on 16 vCPUs (AMD EPYC).", "PBEsol+U single point with band energies, 2 runs (20 atoms, 168 k-points, spin-polarised): 19 s (bands at 22 k-points) and 35 s (bands at 169 k-points) on 16 vCPUs (AMD EPYC).", "PBEsol+U DFPT permittivity and Born charges with their ground state (20 atoms, 75 k-points, 144-point k-mesh for the field's response in a reduced basis, spin-polarised): 6.4 min on 16 vCPUs (Intel Xeon).", "phono3py and FourPhonon, phonon Boltzmann transport with three-phonon scattering and randomly sampled four-phonon processes, after a fit of force constants to given forces (10 atoms, 1,089 three-phonon q-points): 19 min on 16 vCPUs (AMD EPYC).", "Together these used 87 vCPU-hours."]}}